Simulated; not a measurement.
{"material": "amorphous SiO₂/largely crystalline HfO₂ with an oxide layer of 75% Eu and 25% Ga", "family": "dipole layers between amorphous silica and largely crystalline hafnia", "design": {"dopant": "Ga", "codopant": "Eu", "share": 75}, "added_cations_1e14_per_cm2": {"Eu": 5.44, "Ga": 1.81}, "method": "Learned potentials made this structure. NEP89 quenched the two films, and PET-MAD relaxed them, and then, with every mass set to 25 u, melted the middle of the stack at 5000 K, held it at 3200 K for 4.5 ps, cooled it to 1400 K in 9 ps and then to 100 K, and relaxed it. r²SCAN in VASP at 420 eV (PAW, Γ point, dipole correction) then relaxed it for up to 12 steps, towards 0.12 eV/Å. Atoms tagged 0 stayed where the potentials put them, and those tagged 2 moved as one body. A threshold shift is the vacuum step of a blank, which is the same stack with a layer of HfO₂, less this stack's. The learned potential is poor for open 4f shells, so it melted Y in place of Eu, and only the DFT relaxation tells the two apart. There Eu is trivalent, with its 4f electrons held in the core, so their levels are left out of the gap. Our DFT code has no PAW file of Eu, Gd or Yb with 4f in the core, so VASP calculated these cells. The undoped ones are our DFT code's.", "check_against_measurements": "This method missed its check: for six elements, differences between mean shifts were 0.32 V off, where 0.25 was allowed and predicting no change gives 0.44. That supports a large change's direction, and not its size. The other quantities are unchecked. No measured shift was compared for Eu. No measured shift was compared for Ga.", "limits": "There is no silicon channel, gate metal or fixed charge, and the layer was put at the interface by hand. The potentials have no explicit long-range electrostatics. PET-MAD's energies favour large dipoles more than r²SCAN's do, so it probably exaggerates differences between layers. The slab's free faces can set its gap. The melt's height is fixed by an assumed volume for each oxide, which the added thickness mostly repeats.", "note": "This is one small glass. Its step scatters from glass to glass by 0.6 to 1.2 V, depending on the layer, so only the mean of many is a prediction. A state's shares are of its weight inside VASP's PAW spheres, and another division would give other shares.", "zero_of_the_shifts": "The blank only adds HfO₂ to HfO₂, which should shift nothing, yet its vacuum step lies 0.26 ± 0.05 V from that of the stack with no layer, for an unknown cause. So the zero of these shifts is unsure by about that much, and those from the blank were mostly more negative than the measured ones.", "threshold_shift_of_all_cells_V": {"mean": -0.338, "standard_error": 0.074, "cells": 128, "mean_from_the_stack_with_no_layer": -0.073}, "r2SCAN": {"vacuum_step_hafnia_less_silica_eV": -1.415, "slab_gap_eV": 3.983, "highest_filled_state_shares": {"O": 0.88, "Si": 0.0, "Hf": 0.0, "Eu": 0.09, "Ga": 0.02}, "lowest_empty_state_shares": {"O": 0.14, "Si": 0.0, "Hf": 0.86, "Eu": 0.0, "Ga": 0.0}, "threshold_shift_V": -0.104, "largest_force_left_eV_per_angstrom": 0.131, "dopants": {"Eu": {"effective_coordination_number": 5.27, "oxygen_bond_angstrom": 2.301, "share_of_its_oxygens_on_Si": 0.5, "share_of_its_oxygens_on_Hf": 0.43}, "Ga": {"effective_coordination_number": 3.96, "oxygen_bond_angstrom": 1.853, "share_of_its_oxygens_on_Si": 0.25, "share_of_its_oxygens_on_Hf": 0.25}}, "Si_O_Si_bridges": 40, "oxygens_on_one_Si": 15, "O_O_bonds": 0}, "structure_from_the_learned_potentials": {"cell_angstrom": [10.5, 10.5, 29.0], "elements": "O Si O Si O O O Si O O Si Si O O Si Si O Si O Si O O O O O O Si O O Si Si O Si O O O O O O O O O Si O Si Si Si Si O O O O O O O O Si Si O O O O Si Si O O Si O O O O Si O O Hf O Hf O O O O O O O Hf Hf O Hf O O O O O O O O O O O Hf O Hf O O O Hf Hf O Hf O Hf O O O O Hf O O O O O Hf Hf Hf O Hf O Hf O O O O O Hf Hf O Hf Hf Hf O Hf O Hf O Eu Eu Eu O O O O Ga O O O Eu O Ga O O O Eu O Eu", "tags": "10011010111001110001011000111001110010000001100101111000100010110011111012112111111111122212211122222221211122212221212122211111222121122221112211111111111111111111", "positions_angstrom": [[4.251, 0.349, 10.89], [8.084, 5.656, 6.474], [2.458, 1.23, 7.67], [1.832, 2.37, 15.692], [4.148, 6.255, 9.824], [4.621, 7.228, 5.379], [2.41, 3.216, 9.678], [8.967, 0.831, 7.058], [3.945, 7.168, 12.372], [6.202, 8.044, 10.475], [2.133, 3.469, 11.24], [7.81, 8.662, 6.675], [7.625, 8.585, 8.308], [8.335, 6.636, 10.473], [3.246, 6.404, 11.18], [6.621, 9.196, 9.453], [8.011, 5.58, 8.102], [2.859, 3.557, 5.641], [8.404, 7.239, 6.147], [5.492, 5.126, 15.351], [5.014, 1.647, 7.116], [5.137, 4.962, 16.926], [8.934, 1.972, 11.222], [6.356, 9.006, 6.043], [0.539, 3.223, 7.838], [4.599, 8.04, 7.842], [5.67, 1.142, 10.966], [9.298, 4.27, 9.968], [4.081, 5.026, 14.55], [5.016, 5.669, 5.793], [3.93, 6.607, 8.268], [9.655, 9.986, 10.694], [1.244, 7.37, 9.125], [2.996, 4.804, 11.68], [9.648, 1.973, 6.109], [4.716, 5.544, 7.371], [1.521, 0.597, 10.31], [10.43, 6.488, 8.826], [6.643, 5.344, 5.709], [5.637, 10.237, 8.632], [2.336, 6.854, 8.026], [2.965, 3.714, 7.252], [6.07, 1.26, 8.263], [5.907, 1.984, 12.262], [6.992, 6.852, 11.376], [10.417, 3.417, 6.32], [4.815, 8.59, 6.313], [8.613, 0.416, 11.53], [9.85, 0.458, 8.352], [8.425, 10.497, 13.028], [7.055, 0.01, 10.679], [2.425, 10.204, 12.716], [1.836, 7.044, 10.626], [3.967, 4.629, 5.046], [7.546, 1.38, 7.616], [0.984, 8.976, 8.918], [2.724, 0.636, 11.482], [3.644, 0.997, 6.528], [3.87, 9.921, 6.098], [9.304, 4.615, 6.089], [2.894, 2.239, 11.97], [1.226, 3.705, 5.337], [9.047, 5.742, 9.349], [9.483, 3.519, 11.409], [8.76, 9.914, 6.27], [3.258, 1.998, 5.281], [0.281, 10.295, 9.551], [1.111, 7.114, 17.006], [5.868, 2.085, 9.632], [6.192, 5.494, 11.74], [0.606, 3.492, 11.632], [2.073, 2.758, 8.204], [9.814, 1.968, 18.044], [3.212, 9.119, 22.132], [10.324, 0.585, 16.436], [8.431, 7.786, 20.362], [1.46, 8.005, 22.418], [1.398, 7.39, 20.023], [4.942, 0.024, 20.135], [3.442, 2.482, 18.424], [1.537, 10.34, 19.875], [6.088, 6.621, 14.978], [5.058, 2.571, 20.346], [2.877, 4.965, 18.611], [3.177, 1.008, 19.803], [3.312, 6.511, 19.811], [5.127, 5.363, 19.836], [10.21, 0.092, 23.521], [8.459, 4.19, 23.947], [4.958, 4.189, 23.954], [3.461, 7.646, 18.168], [8.462, 1.384, 23.896], [1.462, 9.444, 23.944], [4.916, 7.848, 20.306], [8.16, 5.311, 19.566], [1.538, 1.668, 17.195], [10.209, 9.119, 22.131], [8.458, 9.441, 23.947], [4.959, 6.632, 23.897], [3.211, 5.339, 23.523], [10.207, 1.342, 21.936], [3.212, 0.088, 23.523], [1.457, 6.633, 23.89], [8.494, 2.431, 20.296], [1.456, 1.385, 23.893], [10.166, 0.947, 19.819], [9.978, 6.456, 19.74], [3.356, 10.165, 18.069], [6.71, 0.09, 23.523], [3.212, 3.87, 22.132], [8.458, 2.754, 22.421], [8.384, 10.442, 19.854], [6.706, 3.87, 22.133], [3.212, 1.342, 21.941], [4.96, 9.44, 23.95], [1.532, 3.408, 18.328], [6.704, 6.593, 21.941], [5.359, 9.303, 14.242], [6.707, 9.121, 22.131], [1.403, 2.434, 20.168], [10.209, 6.592, 21.936], [8.458, 8.005, 22.42], [6.708, 5.338, 23.525], [1.662, 8.959, 18.002], [0.094, 4.745, 18.864], [8.251, 9.23, 18.196], [6.61, 7.86, 18.258], [5.009, 9.172, 18.661], [1.462, 4.191, 23.946], [3.211, 6.593, 21.939], [4.963, 1.383, 23.899], [8.562, 10.017, 16.322], [8.461, 6.63, 23.891], [4.914, 3.771, 18.628], [6.749, 6.631, 19.863], [10.211, 3.868, 22.132], [4.96, 8.002, 22.422], [1.461, 2.754, 22.419], [10.211, 5.339, 23.52], [9.322, 7.423, 18.091], [6.75, 1.319, 19.779], [7.488, 7.466, 12.783], [4.959, 2.752, 22.423], [6.708, 1.344, 21.939], [7.602, 9.041, 14.35], [5.116, 3.923, 12.76], [3.197, 10.054, 14.685], [1.837, 3.937, 16.251], [1.325, 9.764, 16.172], [8.858, 4.293, 12.632], [3.123, 1.748, 15.019], [9.876, 6.725, 16.44], [6.496, 4.108, 14.606], [10.286, 9.9, 18.278], [6.516, 10.433, 18.161], [8.616, 3.81, 18.048], [9.088, 7.477, 14.997], [4.703, 7.581, 14.011], [6.632, 2.797, 18.287], [0.393, 1.899, 15.034], [9.067, 5.055, 16.268], [2.882, 6.024, 16.35], [3.303, 7.794, 15.185], [8.18, 5.602, 14.138]]}, "structure_after_r2SCAN": {"cell_angstrom": [10.5, 10.5, 29.0], "elements": "O Si O Si O O O Si O O Si Si O O Si Si O Si O Si O O O O O O Si O O Si Si O Si O O O O O O O O O Si O Si Si Si Si O O O O O O O O Si Si O O O O Si Si O O Si O O O O Si O O Hf O Hf O O O O O O O Hf Hf O Hf O O O O O O O O O O O Hf O Hf O O O Hf Hf O Hf O Hf O O O O Hf O O O O O Hf Hf Hf O Hf O Hf O O O O O Hf Hf O Hf Hf Hf O Hf O Hf O Eu Eu Eu O O O O Ga O O O Eu O Ga O O O Eu O Eu", "tags": "10011010111001110001011000111001110010000001100101111000100010110011111012112111111111122212211122222221211122212221212122211111222121122221112211111111111111111111", "positions_angstrom": [[4.222, 0.314, 10.835], [8.084, 5.656, 6.474], [2.458, 1.23, 7.67], [1.444, 2.504, 15.556], [4.108, 6.22, 9.818], [4.621, 7.228, 5.379], [2.392, 3.253, 9.667], [8.967, 0.831, 7.058], [3.921, 7.178, 12.316], [6.106, 7.998, 10.37], [2.087, 3.465, 11.224], [7.81, 8.662, 6.675], [7.625, 8.585, 8.308], [8.281, 6.63, 10.475], [3.193, 6.401, 11.158], [6.599, 9.181, 9.429], [8.011, 5.58, 8.102], [2.859, 3.557, 5.641], [8.404, 7.239, 6.147], [5.226, 5.221, 15.314], [5.014, 1.647, 7.116], [4.829, 5.089, 16.888], [8.889, 1.965, 11.097], [6.356, 9.006, 6.043], [0.539, 3.223, 7.838], [4.599, 8.04, 7.842], [5.65, 1.096, 10.953], [9.329, 4.294, 9.963], [3.839, 5.066, 14.488], [5.016, 5.669, 5.793], [3.93, 6.607, 8.268], [9.657, 9.97, 10.686], [1.236, 7.375, 9.11], [2.909, 4.819, 11.674], [9.648, 1.973, 6.109], [4.716, 5.544, 7.371], [1.504, 0.641, 10.256], [10.43, 6.488, 8.826], [6.643, 5.344, 5.709], [5.637, 10.237, 8.632], [2.336, 6.854, 8.026], [2.965, 3.714, 7.252], [6.07, 1.26, 8.263], [5.862, 1.894, 12.284], [6.885, 6.85, 11.31], [10.417, 3.417, 6.32], [4.815, 8.59, 6.313], [8.599, 0.422, 11.477], [9.85, 0.458, 8.352], [8.38, 10.581, 12.988], [7.041, -0.035, 10.655], [2.338, 10.23, 12.646], [1.797, 7.054, 10.617], [3.967, 4.629, 5.046], [7.546, 1.38, 7.616], [0.984, 8.976, 8.918], [2.706, 0.642, 11.42], [3.644, 0.997, 6.528], [3.87, 9.921, 6.098], [9.304, 4.615, 6.089], [2.922, 2.247, 11.906], [1.226, 3.705, 5.337], [9.039, 5.759, 9.353], [9.45, 3.491, 11.379], [8.76, 9.914, 6.27], [3.258, 1.998, 5.281], [0.274, 10.295, 9.537], [0.765, 7.258, 16.959], [5.866, 2.072, 9.645], [6.164, 5.455, 11.729], [0.57, 3.41, 11.64], [2.073, 2.758, 8.204], [9.489, 2.126, 17.942], [2.766, 9.24, 21.983], [9.969, 0.702, 16.335], [7.988, 7.93, 20.218], [1.013, 8.126, 22.268], [0.975, 7.529, 19.906], [4.524, 0.154, 20.01], [3.001, 2.615, 18.301], [1.142, 10.481, 19.762], [5.816, 6.713, 14.935], [4.596, 2.686, 20.222], [2.451, 5.065, 18.524], [2.768, 1.14, 19.668], [2.889, 6.631, 19.682], [4.694, 5.5, 19.718], [9.764, 0.213, 23.371], [8.013, 4.31, 23.797], [4.512, 4.31, 23.805], [3.079, 7.766, 18.067], [8.015, 1.505, 23.746], [1.016, 9.564, 23.795], [4.49, 7.977, 20.182], [7.736, 5.47, 19.425], [1.168, 1.773, 17.051], [9.763, 9.24, 21.982], [8.012, 9.562, 23.797], [4.513, 6.753, 23.748], [2.765, 5.46, 23.373], [9.761, 1.463, 21.787], [2.766, 0.21, 23.374], [1.01, 6.754, 23.74], [8.048, 2.563, 20.16], [1.01, 1.506, 23.744], [9.769, 1.076, 19.7], [9.549, 6.578, 19.612], [2.963, 10.283, 17.947], [6.264, 0.211, 23.374], [2.766, 3.99, 21.982], [8.012, 2.875, 22.271], [7.978, 10.595, 19.737], [6.26, 3.991, 21.984], [2.765, 1.464, 21.791], [4.514, 9.561, 23.801], [1.087, 3.518, 18.194], [6.258, 6.714, 21.792], [5.092, 9.437, 14.237], [6.261, 9.242, 21.981], [0.973, 2.558, 20.037], [9.763, 6.713, 21.787], [8.012, 8.126, 22.271], [6.262, 5.459, 23.375], [1.256, 9.081, 17.924], [-0.306, 4.886, 18.77], [7.859, 9.354, 18.126], [6.206, 7.991, 18.15], [4.602, 9.294, 18.555], [1.016, 4.312, 23.797], [2.765, 6.714, 21.79], [4.517, 1.504, 23.75], [8.2, 10.154, 16.273], [8.015, 6.752, 23.741], [4.47, 3.889, 18.544], [6.313, 6.758, 19.736], [9.765, 3.988, 21.982], [4.514, 8.123, 22.272], [1.015, 2.875, 22.27], [9.764, 5.46, 23.37], [8.936, 7.564, 17.979], [6.323, 1.428, 19.654], [7.277, 7.558, 12.697], [4.513, 2.873, 22.274], [6.262, 1.465, 21.79], [7.365, 9.173, 14.278], [4.978, 3.864, 12.742], [2.925, 10.2, 14.713], [1.376, 4.06, 16.135], [0.934, 9.853, 16.103], [8.8, 4.235, 12.606], [2.781, 1.967, 14.898], [9.557, 6.859, 16.355], [6.264, 4.172, 14.648], [9.892, 10.037, 18.194], [6.116, 10.545, 18.062], [8.163, 3.92, 17.902], [8.869, 7.593, 14.866], [4.466, 7.706, 13.983], [6.158, 2.877, 18.189], [0.04, 1.956, 14.887], [8.746, 5.19, 16.166], [2.537, 6.116, 16.233], [2.986, 7.896, 15.066], [7.964, 5.658, 14.0]]}, "run_times": ["melt and quench of 2 cells with the learned potential PET-MAD, 64 runs (164 atoms): 2,820 to 4,438 s each on 4 vCPUs (AMD EPYC, Intel Xeon).", "r²SCAN relaxation in VASP, 128 runs (164 atoms): 998 to 4,667 s each on 16 vCPUs (AMD EPYC, Intel Xeon).", "HSE06 single point in VASP, 4 runs (164 atoms): 1,735 to 1,908 s each on 16 vCPUs (AMD EPYC, Intel Xeon)."]}